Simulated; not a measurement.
{"conductor": "MoSi2 (C11b)", "space_group": "I4/mmm (139)", "shape": "a free-standing (101) film with both faces ending in Si that, as cut, lies 0.99 Å above the next layer, of Mo", "atoms_in_the_bare_cut's_repeat": "Mo4Si8", "cover_on_the_upper_face": "H", "nominal_thickness_nm_at_r²SCAN's_lattice": 1.19, "series": ["The (101) films of MoSi2 (C11b) with both faces ending in Si that, as cut, lies 0.99 Å above the next layer, of Mo, with H on the upper face", "Covers on the 1.19 nm (101) film of MoSi2 (C11b) with both faces ending in Si that, as cut, lies 0.99 Å above the next layer, of Mo"], "about": "The ballistic conductance counts the channels that are open along the current, with the atoms at rest. It's the most that this perfect periodic structure could pass, with ideal contacts, and isn't a resistivity: a real line conducts far less once it's longer than a mean free path, and roughness can scatter its surface's states most.", "method": "Plane-wave PAW DFT in VASP, in r²SCAN, PBEsol and RPBE, at 450 eV, with the datasets H, Si and Mo_pv, about 13 Å of vacuum and no dipole correction. The structure is r²SCAN's, and in PBEsol and RPBE it's scaled evenly to that method's own bulk volume, without being relaxed again. The self-consistent run, which gives the work function, has a Gaussian smearing of 0.06 eV, and k-points that span 60 Å or more. In its fixed potential we took the bands and their slopes at 750 k-points in r²SCAN, on a mesh that is 2 times as fine near the Fermi level. Our own script then continued each level linearly across its cell of that mesh, found the chemical potential at 300 K, and averaged the number of open channels over the electrons' energies. The bulk's values are calculated likewise, along the same direction. The nominal thickness is that of a layer that holds the conductor's atoms at the bulk's mean volume for an atom. The adsorption energy is over the bare film and half of a molecule of H2, at 0 K and with no zero-point energy, so a negative one binds. 1 fΩ m² is 10⁻¹⁵ Ω m², and one quantum is 77.5 µS.", "structure_found_by": "It's a flat cut through the crystal. It keeps r²SCAN's bulk lattice along its plane, in the shortest repeat. PBEsol relaxed all its atoms, both as cut and from a shaken start with no symmetry. The shaken one ended no lower, to within 5 meV, so r²SCAN then relaxed the other. Longer repeats and other packings weren't searched, so it needn't be the lowest form, and a real film might reconstruct or break up. One H atom in each repeat was then set on the upper face at 6 places in turn, and the whole film was shaken and relaxed in PBEsol. Those ended up to 0.36 eV apart, and r²SCAN relaxed the lowest, in any symmetry that it nearly had and that cost it no energy. It did the same for the next that was over 0.02 eV higher, and this is the lower of the two. Other coverages, other orders and starts beneath the face weren't tried. The cover has one atom in each repeat of the bare film, or 7.4 per nm². It's perfectly ordered, so it changes the bands but scatters nothing. Its atoms lie 3.2 Å apart, in rows that are 4.2 Å apart and run at 0° to [010] and 69° to [1-1-1]. r²SCAN's relaxation has 0.1 eV of smearing, and k-points that span 40 Å or more. With those it also tried a start with parallel moments and one with mixed signs. No moment of 0.1 μB stayed that lowers the cell by 3 meV, so the final runs start with no spin.", "tests": "Our sums gave free electrons' exact conductance within 1% in one, two and three dimensions, but they can miscount at a node or a small gap, usually upwards, unless the mesh there is very fine. Several metals' bulk conductances are within about 1% of those that a second code, our DFT code, gave by another method, and CoSi's and CuAl2's within 3%. A finer mesh moved most tested bulks' by at most about 1%. In seven films, of Cu, Ru, Mo, NiAl, MoP, CoSi and NbAs, a cutoff of 600 eV, 5 Å more vacuum, denser k-points or a finer mesh for the bands moved r²SCAN's conductance by at most 1.1%, its excess energy by 0.4% and its work function by 0.03 eV (0.7%). ", "lab_check": "The conductance hasn't been checked against measurements. The work functions missed our check, on 24 clean faces of ten elements, in films of 1.5 nm or more, against Derry, Kern and Worth's recommended values (as arXiv:1902.07811 quotes them). On average r²SCAN's were 0.28 eV (5.9%) off, PBEsol's 0.20 eV (4.2%) and RPBE's 0.41 eV (8.7%), mostly too low, where our mark was 5%. Their changes between faces were 38 to 43% off, against a mark of 35%, though about 89% had the right sign.", "results": {"r²SCAN": {"ballistic_conductance_along": {"[010]": {"in_quanta_of_2e2_over_h_per_nm_of_width": 4.71, "per_area_of_the_cross_section_per_fOhm_m2": 0.308, "the_bulk's_per_fOhm_m2": 0.108, "over_the_bulk's": 2.84, "over_the_bare_film's": 0.63, "quanta_with_the_chemical_potential_shifted_by_eV": {"-0.2": 6.09, "-0.1": 5.67, "+0.1": 4.35, "+0.2": 4.39}, "conductivity_over_the_bulk's_if_all_states_had_one_lifetime": 1.91}, "[1-1-1]": {"in_quanta_of_2e2_over_h_per_nm_of_width": 4.24, "per_area_of_the_cross_section_per_fOhm_m2": 0.277, "the_bulk's_per_fOhm_m2": 0.135, "over_the_bulk's": 2.05, "over_the_bare_film's": 0.681, "quanta_with_the_chemical_potential_shifted_by_eV": {"-0.2": 3.8, "-0.1": 4.26, "+0.1": 4.04, "+0.2": 4.08}, "conductivity_over_the_bulk's_if_all_states_had_one_lifetime": 1.14}}, "density_of_states_at_the_chemical_potential_per_eV_and_atom_of_the_conductor": 0.305, "the_bulk's_density_of_states": 0.0679, "mean_of_the_two_faces'_work_functions_eV": 4.72, "adsorption_energy_eV_per_atom": -0.59}, "PBEsol": {"lengths_scaled_by": 0.9975, "ballistic_conductance_along": {"[010]": {"in_quanta_of_2e2_over_h_per_nm_of_width": 5.24, "per_area_of_the_cross_section_per_fOhm_m2": 0.343, "the_bulk's_per_fOhm_m2": 0.118, "over_the_bulk's": 2.92, "over_the_bare_film's": 0.692, "quanta_with_the_chemical_potential_shifted_by_eV": {"-0.2": 6.49, "-0.1": 5.88, "+0.1": 4.61, "+0.2": 4.39}, "conductivity_over_the_bulk's_if_all_states_had_one_lifetime": 1.86}, "[1-1-1]": {"in_quanta_of_2e2_over_h_per_nm_of_width": 4.54, "per_area_of_the_cross_section_per_fOhm_m2": 0.298, "the_bulk's_per_fOhm_m2": 0.156, "over_the_bulk's": 1.91, "over_the_bare_film's": 0.718, "quanta_with_the_chemical_potential_shifted_by_eV": {"-0.2": 4.13, "-0.1": 4.47, "+0.1": 4.25, "+0.2": 4.08}, "conductivity_over_the_bulk's_if_all_states_had_one_lifetime": 1.03}}, "density_of_states_at_the_chemical_potential_per_eV_and_atom_of_the_conductor": 0.361, "the_bulk's_density_of_states": 0.0801, "mean_of_the_two_faces'_work_functions_eV": 4.71, "adsorption_energy_eV_per_atom": -0.64}, "RPBE": {"lengths_scaled_by": 1.0085, "ballistic_conductance_along": {"[010]": {"in_quanta_of_2e2_over_h_per_nm_of_width": 4.97, "per_area_of_the_cross_section_per_fOhm_m2": 0.322, "the_bulk's_per_fOhm_m2": 0.112, "over_the_bulk's": 2.89, "over_the_bare_film's": 0.663, "quanta_with_the_chemical_potential_shifted_by_eV": {"-0.2": 6.52, "-0.1": 5.79, "+0.1": 4.46, "+0.2": 4.31}, "conductivity_over_the_bulk's_if_all_states_had_one_lifetime": 1.86}, "[1-1-1]": {"in_quanta_of_2e2_over_h_per_nm_of_width": 4.44, "per_area_of_the_cross_section_per_fOhm_m2": 0.288, "the_bulk's_per_fOhm_m2": 0.145, "over_the_bulk's": 1.98, "over_the_bare_film's": 0.705, "quanta_with_the_chemical_potential_shifted_by_eV": {"-0.2": 4.11, "-0.1": 4.28, "+0.1": 4.17, "+0.2": 4.02}, "conductivity_over_the_bulk's_if_all_states_had_one_lifetime": 1.07}}, "density_of_states_at_the_chemical_potential_per_eV_and_atom_of_the_conductor": 0.366, "the_bulk's_density_of_states": 0.0802, "mean_of_the_two_faces'_work_functions_eV": 4.57, "adsorption_energy_eV_per_atom": -0.39}}, "agreement_on_the_conductance_per_area": {"[010]": {"range_across_methods_as_percent_of_their_mean": 11, "it_is": "above the bulk's in every method"}, "[1-1-1]": {"range_across_methods_as_percent_of_their_mean": 7, "it_is": "above the bulk's in every method"}}, "inside_the_film": {"about": "In r²SCAN. The shares of the conductance along [010] weigh each state by its projections on the atoms' spheres, which favour d orbitals.", "layers": 12, "spacings_of_the_top_layers_in_the_bulk_and_here_A": [[0.994, 0.834], [0.994, 0.967], [0.976, 0.957]], "the_cover": {"atoms_per_nm2": 7.4, "height_over_the_conductor's_highest_atom_A": 0.84, "bonds_within_1.25_times_its_shortest_A": {"Si": [1.61]}, "percent_of_the_conductance": 0.1}, "percent_of_the_conductance_by_layer_from_the_top": [["Si", 1.4], ["Mo", 14.0], ["Si", 0.4], ["Si", 0.7], ["Mo", 10.6], ["Si", 0.7], ["Si", 0.9], ["Mo", 18.9], ["Si", 1.8], ["Si", 1.8], ["Mo", 40.8], ["Si", 7.7]]}, "structure_in_r²SCAN": {"repeat_A": [[3.2033, 0.0, 0.0], [1.6017, 4.2253, 0.0]], "currents'_directions": {"[010]": [1.0, 0.0, 0.0], "[1-1-1]": [0.354, 0.935, 0.0]}, "atoms_A": [["Si", 1.588, 5.449, 7.723], ["Mo", 3.19, 3.682, 8.614], ["Si", 3.19, 6.144, 9.514], ["Si", 1.588, 4.322, 10.491], ["Mo", -0.013, 2.516, 11.524], ["Si", 3.19, 4.942, 12.489], ["Si", 1.588, 3.115, 13.467], ["Mo", 1.588, 5.54, 14.462], ["Si", 3.19, 3.749, 15.467], ["Si", 3.19, 6.152, 16.424], ["Mo", 1.588, 4.371, 17.391], ["Si", -0.013, 2.647, 18.225], ["H", 3.19, 1.275, 19.061]]}, "run_times": ["r²SCAN relaxation of a bulk crystal, in VASP, 2 runs (3 atoms): 66 to 120 s each on 16 vCPUs (AMD EPYC).", "r²SCAN bands of a bulk crystal, in VASP (3 atoms): 1,870 s on 32 vCPUs (AMD EPYC).", "PBEsol relaxation of a bulk crystal, in VASP, 2 runs (3 atoms): 22 to 82 s each on 16 vCPUs (AMD EPYC).", "PBEsol bands of a bulk crystal, in VASP (3 atoms): 636 s on 32 vCPUs (AMD EPYC).", "RPBE relaxation of a bulk crystal, in VASP, 2 runs (3 atoms): 21 to 88 s each on 16 vCPUs (AMD EPYC).", "RPBE bands of a bulk crystal, in VASP (3 atoms): 575 s on 32 vCPUs (AMD EPYC).", "PBEsol relaxation of a film, in VASP, 10 runs (12 to 13 atoms): 76 to 1,289 s each on 16 vCPUs (AMD EPYC).", "r²SCAN relaxation of a film, in VASP, 3 runs (12 to 13 atoms): 727 to 971 s each on 16 vCPUs (AMD EPYC).", "r²SCAN single point of a film, in VASP, 7 runs (12 to 13 atoms): 350 to 908 s each on 16 vCPUs (AMD EPYC, Intel Xeon).", "r²SCAN bands of a film, in VASP, 2 runs (12 to 13 atoms): 4,445 to 5,272 s each on 16 vCPUs (AMD EPYC, Intel Xeon).", "r²SCAN single point of a bulk crystal, in VASP (3 atoms): 421 s on 16 vCPUs (AMD EPYC).", "PBEsol bands of a film, in VASP, 2 runs (12 to 13 atoms): 1,910 to 1,957 s each on 16 vCPUs (AMD EPYC).", "PBEsol single point of a bulk crystal, in VASP (3 atoms): 301 s on 16 vCPUs (AMD EPYC).", "RPBE bands of a film, in VASP, 2 runs (12 to 13 atoms): 2,452 to 3,140 s each on 16 vCPUs (AMD EPYC, Intel Xeon).", "RPBE single point of a bulk crystal, in VASP (3 atoms): 312 s on 16 vCPUs (AMD EPYC).", "r²SCAN relaxation of a molecule, in VASP, 2 runs (2 atoms): 26 to 31 s each on 16 vCPUs (AMD EPYC).", "r²SCAN single point of a molecule, in VASP (2 atoms): 12 s on 16 vCPUs (AMD EPYC).", "PBEsol single point of a film, in VASP (12 atoms): 190 s on 16 vCPUs (Intel Xeon).", "PBEsol relaxation of a molecule, in VASP, 2 runs (2 atoms): 6 to 11 s each on 16 vCPUs (AMD EPYC, Intel Xeon).", "PBEsol single point of a molecule, in VASP (2 atoms): 7 s on 16 vCPUs (AMD EPYC).", "RPBE single point of a film, in VASP (12 atoms): 386 s on 16 vCPUs (AMD EPYC).", "RPBE relaxation of a molecule, in VASP, 2 runs (2 atoms): 6 to 25 s each on 16 vCPUs (AMD EPYC).", "RPBE single point of a molecule, in VASP (2 atoms): 8 s on 16 vCPUs (AMD EPYC)."]}